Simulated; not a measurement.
{"formula": "Cu2F5", "space_group": "C2/c", "property": "electronic permittivity and Born charges", "method": {"name": "HSE06 perturbation theory, with the ions held, on the structure from r²SCAN, in its magnetic order", "program": "dft", "known_error": "In our tests of HSE06 on 15 magnetic insulators, beside four in which it gave no value or didn't finish, the electronic permittivity was typically 6% from the measured one, and no crystal's mean error was much over 10%, except in two compounds of Eu, whose values were 20 and 51% too high."}, "notes": ["The indices and the reflectance, at normal incidence, hold well below the gap and above the vibrations, and the polarisability is by Clausius and Mossotti's relation. A single permittivity is a mean over directions, and the single index and the reflectance follow from the mean electronic permittivity. The principal indices are listed lowest first, and the birefringence is their spread.", "Tensors have x along a and y in the plane of a and b, and a Born tensor is that of the atom at its site's listed position, with a row for each direction of the field. An element's sites are numbered in the structure's order.", "The structure's stability wasn't tested in HSE06.", "The remaining notes are on the crystal's structure and ground state.", "r²SCAN can choose the wrong magnetic order, or give one to a crystal that really has none."], "caution": "Some of these results are doubtful; see the notes after them.", "structure": {"cell": {"a": 12.919, "b": 4.704, "c": 5.239, "beta": 103.03}, "sites": [["Cu", "8f", 0.1415, 0.247, 0.2843], ["F", "4e", 0, 0.1116, 0.25], ["F", "8f", 0.1089, 0.4272, 0.9606], ["F", "8f", 0.1974, 0.0714, 0.6209]], "relaxed_in": "r²SCAN", "starting_structure": "a calculated one from the Open Quantum Materials Database"}, "values": {"electronic_permittivity": 6.06, "refractive_index": 2.46, "principal_refractive_indices": [1.792, 1.813, 3.416], "birefringence": 1.624, "reflectance_below_the_gap": 0.178, "electronic_polarisability_Å3_per_formula_unit": 11.6, "electronic_permittivity_tensor": [[11.6, 0, 0.94], [0, 3.21, 0], [0.94, 0, 3.39]], "born_charges_e": [{"site": "Cu", "mean": 2.28, "tensor": [[1.28, -0.83, 0.24], [-0.38, 2.65, -0.16], [-0.21, 0.21, 2.92]]}, {"site": "F1", "mean": 1.72, "tensor": [[6.01, 0, 0.52], [0, -0.47, 0], [0.78, 0, -0.38]]}, {"site": "F2", "mean": -1.0, "tensor": [[-0.54, 0.12, 0.31], [-0.14, -1.12, 0.55], [0.16, 0.74, -1.34]]}, {"site": "F3", "mean": -2.14, "tensor": [[-3.74, -1.56, -0.81], [-0.37, -1.3, 0.65], [-0.34, 0.35, -1.39]]}]}, "ground_state": {"method": "r²SCAN", "program": "dft", "energy_above_hull_meV_per_atom": 6, "magnetic_order": "antiferromagnetic"}, "notes_on_the_results": {"notes": ["For one entry of the Born tensor of the site F1, r²SCAN gives 3.43 e and HSE06 gives 6.01 e. So large a difference is rare in our runs, and either calculation's Born charges may be far off, as may any figure that rests on them.", "Where the gap without exact exchange is narrow or closed, as it is here, HSE06's electronic permittivity can be far off.", "In HSE06, a Born charge on F is over +5 e in one direction, as in very few of our runs. So the electrons may be near an instability, and these values far off.", "The remaining notes are on the crystal's structure and ground state.", "Without a U, the gap in r²SCAN of a compound with moments on an open d shell can be several times too narrow."]}, "run_times": {"this_property": ["HSE06 single point (14 atoms, 60 k-points, spin-polarised): 58 s on 16 vCPUs (AMD EPYC).", "HSE06 DFPT permittivity and Born charges with their ground state (14 atoms, 60 k-points, further k-points of its own for the field's response, spin-polarised): 9.6 min on 32 vCPUs (AMD EPYC).", "Together these used 5.4 vCPU-hours."]}}